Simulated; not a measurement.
{"formula": "TiIrO4", "space_group": "Pc", "property": "effective masses", "method": {"name": "r²SCAN without spin–orbit coupling or phonons, as the bare bands' conductivity masses, averaged over each edge's carriers at 300 K", "program": "The DFT code and BoltzTraP2 26.3.1", "known_error": "Our tests don't cover masses that fail their checks, or that are from a gap under 0.1 eV."}, "notes": ["The remaining notes are on the crystal's structure and ground state.", "The magnetic orders were compared without spin–orbit coupling, which is strong on Ir, and can change which is lowest.", "r²SCAN can choose the wrong magnetic order, or give one to a crystal that really has none."], "caution": "Some of these results are doubtful; see the notes after them.", "structure": {"cell": {"a": 5.492, "b": 9.224, "c": 5.503, "beta": 114.04}, "sites": [["Ti", "2a", 0, 0.1213, 0], ["Ti", "2a", 0.4773, 0.3708, 0.9505], ["Ir", "2a", 0.4986, 0.1271, 0.4768], ["Ir", "2a", 0.9937, 0.3777, 0.489], ["O", "2a", 0.1372, 0.2279, 0.3287], ["O", "2a", 0.1508, 0.2734, 0.8436], ["O", "2a", 0.3421, 0.0236, 0.1188], ["O", "2a", 0.3526, 0.4781, 0.635], ["O", "2a", 0.6418, 0.2778, 0.3243], ["O", "2a", 0.6551, 0.2225, 0.8342], ["O", "2a", 0.8366, 0.4731, 0.1329], ["O", "2a", 0.8519, 0.0282, 0.6423]], "relaxed_in": "r²SCAN", "starting_structure": "a calculated one from the Alexandria database"}, "values": {"electron_mass_mₑ": null, "hole_mass_mₑ": null}, "ground_state": {"method": "r²SCAN", "program": "dft", "energy_above_hull_meV_per_atom": 67, "magnetic_order": "antiferromagnetic"}, "notes_on_the_results": {"notes": ["Carrier masses, by BoltzTraP2 on the DFT code's bands in r²SCAN without spin–orbit coupling, whose gap is 0.09 eV. They are averaged over the carriers in all of a band edge's valleys at 300 K, with one relaxation time, and over magnetic domains. The figures in these notes are only a guide, and aren't given as values.", "Electrons: 1.69 mₑ at 8° from a, 3.83 at 8° from the normal to the ab plane and 4.12 along b, with a harmonic mean of 2.73. Their density-of-states mass, with all bands and valleys, is 3.22 mₑ. At the edge's own wavevector, the next band of its spin lies 0.24 eV higher. Among the states within 0.1 eV of the edge, that vertical distance falls to about 0.16 eV.", "Holes: 3.33 mₑ at 11° from c, 7.85 along b and 9.84 at 11° from the normal to the bc plane, with a harmonic mean of 5.67. Their density-of-states mass, with all bands and valleys, is 4.82 mₑ. At the edge's own wavevector, the next band of its spin lies 0.15 eV lower. Among the states within 0.1 eV of the edge, that vertical distance falls to about 0.02 eV.", "The magnetic cell is twice as large as the crystal's primitive cell. That folds the bands, so the next band can be the same one, brought from another wavevector.", "With a gap under 0.1 eV the masses are unsure, since a slight error in the levels could close it, or change a light mass greatly.", "The remaining notes are on the crystal's structure and ground state.", "The crystal's relaxation began in space group I4_1md with 12 atoms in the primitive cell, and didn't keep that symmetry.", "Against the structure on which the magnetic orders were first compared, the lowest one's relaxation shifts atoms by up to 0.14 Å.", "Without a U, the gap in r²SCAN of a compound with moments on an open d shell can be several times too narrow."]}, "run_times": {"this_property": ["r²SCAN single point with band energies, 8 runs (48 atoms, 192 k-points, spin-polarised): from 3.1 min (bands at 1 k-point) to 10 min (bands at 301 k-points) on 16 vCPUs (AMD EPYC), summing to 51 min.", "BoltzTraP2, band interpolation and Boltzmann transport (48 atoms, 22 bands, 585 irreducible k-points): 15 s on 4 vCPUs (AMD EPYC).", "Together these used 14 vCPU-hours."]}}